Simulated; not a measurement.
{"formula": "Li4TaN3", "space_group": "Ibca", "property": "band gap under pressure", "method": {"name": "r²SCAN, from cells of slightly less and more volume with the shape and atoms relaxed, at 0 K", "program": "dft", "known_error": "In our tests of r²SCAN on nine mostly stiff crystals without moments, the gap's dE/d ln V was on average 1.0 eV from the measured one and its dE/dP 7 meV per GPa, though a soft crystal's error per GPa can be many times that."}, "notes": ["The slopes leave out spin–orbit coupling, which can change them.", "The remaining notes are on the crystal's structure and ground state.", "The gap in r²SCAN is typically 20 to 30% too narrow, by our tests."], "caution": "Some of these results are doubtful; see the notes after them.", "structure": {"cell": {"a": 4.886, "b": 9.678, "c": 14.094}, "sites": [["Li", "8c", 0.093, 0, 0.25], ["Li", "8e", 0, 0.25, 0.2257], ["Li", "16f", 0.0239, 0.0354, 0.0854], ["Ta", "8e", 0, 0.25, 0.419], ["N", "8d", 0.25, 0.3659, 0], ["N", "16f", 0.1819, 0.1246, 0.8364]], "relaxed_in": "r²SCAN", "starting_structure": "a measured one from the Crystallography Open Database"}, "values": {"gap_slope_with_pressure_meV_per_GPa": 4.7, "gap_slope_with_log_volume_eV": -0.42, "least_direct_gap_slope_with_log_volume_eV": -0.28, "hydrostatic_bulk_modulus_GPa": 89.4}, "ground_state": {"method": "r²SCAN", "program": "dft", "energy_above_hull_meV_per_atom": 0, "band_gap_eV": 3.12, "band_gap_with_spin_orbit_eV": 3.12, "magnetic_order": "none"}, "notes_on_the_results": {"notes": ["With 2% less and more volume (steps of 0.02 in ln V), and the shape and atoms relaxed, the pressure changes by +1.87 and −1.71 GPa, which is a bulk modulus of 89.4 GPa. Each 1% of volume changes a by 0.38%, b by 0.30% and c by 0.32%.", "The r²SCAN gap changes by +9 meV when squeezed and by −8 meV when stretched, so dE/d ln V is −0.42 eV and dE/dP is 4.7 meV per GPa.", "The least direct gap changes by +6 meV when squeezed and by −5 meV when stretched, so its dE/d ln V is −0.28 eV and its dE/dP is 3.1 meV per GPa.", "A slope of under 1 eV in the volume is within the method's error, so even its sign is unsure."]}, "run_times": {"this_property": ["r²SCAN relaxation in a fixed cell, 6 runs (32 atoms, 135 k-points): from 13 s (2 steps) to 40 s (5 steps) on 16 vCPUs (AMD EPYC), summing to 2.2 min.", "r²SCAN single point with band energies, 3 runs (32 atoms, 45 k-points): from 9 s (bands at 30 k-points) to 10 s (bands at 39 k-points) on 16 vCPUs (AMD EPYC), summing to 28 s.", "Together these used 43 vCPU-minutes."]}}